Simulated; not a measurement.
{"formula": "Zr8Co2Zn", "space_group": "C2/m", "property": "relaxed structure and formation energy", "method": {"name": "r²SCAN", "program": "dft", "known_error": "On alloys and other crystals with few anions or none in our tests, it missed measured formation enthalpies by 0.05 eV per atom and volumes by 1.5% on average. Its competing phases and elements may have used any of our builds. Put on one zero, their energies agreed within 0.13 meV per atom in nine of ten, but about one magnetic run in fifty ended in another state."}, "notes": ["A learned potential took the relaxation's first steps, and DFT finished it. No distortion of lower symmetry was looked for, except any that an order of spins or orbitals brings, so the crystal may be unstable against one.", "The hull is built from a list of measured and predicted phases of these elements, in the same method. Most of those were relaxed by a learned potential and then loosely by DFT, which in a few left the potential's cell as it was.", "In our tests the cohesive energies of 22 transition metals missed by 0.4 eV per atom on average, and a compound carries its elements' errors in proportion.", "The states at the Fermi level are averaged over about 0.1 eV.", "A label such as Zr1 counts that element's sites, in the structure's order.", "The formation energy is relative to ω-Zr (lower in r²SCAN than its usual form), ferromagnetic fcc Co (lower in r²SCAN than its usual form) and hcp Zn.", "Our list of phases has no other structure of this formula, so none was compared.", "r²SCAN puts the magnetic metals Cr, Fe and Co too low in energy beside many of their compounds, so one that has been made can seem unstable, most of all where that element is among its competing phases. In our tests, the formation energies of CoSb, Co₂P, Zr₂Co, HfCo₂, FeGe, FeSi and Cr₃Si lay about 0.1 to 0.2 eV per atom above measured ones, but those of Pt's alloys with Cr or Fe (CrPt₃, FePt, FePt₃ and Fe₃Pt) lay about as far below."], "values": {"formation_energy_eV_per_atom": -0.097, "energy_above_hull_meV_per_atom": 78, "cohesive_energy_eV_per_atom": 5.23, "band_gap_eV": 0.0, "states_at_fermi_level_per_eV_per_atom": 0.53, "unenhanced_sommerfeld_coefficient_mJ_per_K2_per_mol_of_atoms": 1.26, "density_g_per_cm3": 6.86, "volume_Å3_per_atom": 20.1, "magnetic_order": "none", "dimensions_of_bonding": 3, "is_polar": false, "nearest_neighbours_Å": {"Zr–Co": 2.42, "Zr–Zn": 2.77}, "neighbours": {"Zr1": "1 Zn at 2.87 Å, 10 Zr at 2.97 to 3.45 Å and 2 Co at 3.27 Å", "Zr2": "3 Co (1 at 2.42 and 2 at 2.82 Å), 1 Zn at 2.77 Å and 9 Zr at 3.00 to 3.44 Å", "Zr3": "3 Co (1 at 2.44 and 2 at 2.87 Å) and 9 Zr at 2.97 to 3.59 Å", "Zr4": "1 Co at 2.65 Å, 2 Zn at 2.91 Å and 9 Zr at 3.10 to 3.59 Å", "Co": "9 Zr (7 at 2.42 to 2.87 and 2 at 3.27 Å)", "Zn": "8 Zr (2 at 2.77, 2 at 2.87 and 4 at 2.91 Å) [cube]"}, "lowest_mixture_of_other_formulas": [{"formula": "Zr", "share_of_atoms": 0.455}, {"formula": "ZrCo", "space_group": "Pm-3m", "share_of_atoms": 0.364, "formation_energy_eV_per_atom": -0.318, "structure_is_from": "the Materials Project"}, {"formula": "ZrZn", "space_group": "Pm-3m", "share_of_atoms": 0.182, "formation_energy_eV_per_atom": -0.322, "structure_is_from": "the Materials Project"}], "energy_above_that_mixture_meV_per_atom": 78}, "structure": {"cell": {"a": 15.7, "b": 4.643, "c": 6.157, "beta": 99.89}, "sites": [["Zr", "4i", 0.0907, 0, 0.4458], ["Zr", "4i", 0.1734, 0, 0.9633], ["Zr", "4i", 0.3075, 0, 0.6702], ["Zr", "4i", 0.4605, 0, 0.2512], ["Co", "4i", 0.2928, 0, 0.2687], ["Zn", "2a", 0, 0, 0]], "relaxed_in": "r²SCAN", "before_relaxation": {"source": "a calculated one from the Alexandria database", "space_group": "C2/m", "cell": {"a": 15.791, "b": 4.642, "c": 6.196, "beta": 100.06}, "sites": [["Zr", "4i", 0.0909, 0, 0.4476], ["Zr", "4i", 0.1729, 0, 0.9623], ["Zr", "4i", 0.3075, 0, 0.6721], ["Zr", "4i", 0.4618, 0, 0.2522], ["Co", "4i", 0.294, 0, 0.2692], ["Zn", "2a", 0, 0, 0]]}}, "notes_on_the_results": {"notes": ["No lower state came from starting with parallel or opposed spins."]}, "run_times": {"relaxation_and_ground_state": ["The learned potential PET-OMat, first guess at the structure, which DFT may not use (11 atoms): 11 s on 4 vCPUs (AMD EPYC).", "r²SCAN single point, 4 runs (11 atoms): from 15 s (200 k-points, light settings) to 33 s (240 k-points, light settings) on 4 vCPUs, summing to 1.7 min.", "r²SCAN single point, 9 runs: from 11 s (11 atoms, 200 k-points, spin-polarised, light settings) to 56 s (22 atoms, 120 k-points, spin-polarised, light settings) on 16 vCPUs (AMD EPYC), summing to 3.8 min.", "r²SCAN relaxation (11 atoms, 196 k-points, 6 steps): 19 s on 16 vCPUs (AMD EPYC).", "r²SCAN single point with band energies (11 atoms, 200 k-points, bands at 338 k-points): 18 s on 16 vCPUs (AMD EPYC).", "Together these used 79 vCPU-minutes."]}}